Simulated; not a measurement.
{"formula": "LaRu2Al2B", "space_group": "P4/mmm", "property": "vacancy", "of": {"defect": "Al vacancy", "charge": 0}, "method": {"name": "r²SCAN supercell, relaxed in a fixed cell", "program": "dft", "known_error": "In 25 pure metals the vacancy's energy was 0.3 eV from the measured one on average and up to 1.1 eV off; no alloy or metallic compound was checked, and of magnetic compounds only two oxides, whose O vacancies were 0.3 and 0.9 eV too high."}, "notes": ["It is in a supercell of 48 atoms that repeats every 10.2 Å.", "In the compound the chemical potential of Al is at most its element's, and wherever it is lower, the vacancy costs less by as much."], "values": {"formation_energy_with_its_atom_put_in_its_element_eV": 2.96, "the_same_with_no_atom_moved_eV": 3.14, "element_as": "fcc Al (space group Fm-3m)", "change_of_net_moment_muB": 0.0}, "structure": {"cell": {"a": 4.213, "c": 5.68}, "sites": [["La", "1a", 0, 0, 0], ["Ru", "2e", 0, 0.5, 0.5], ["Al", "2h", 0.5, 0.5, 0.2498], ["B", "1b", 0, 0, 0.5]], "relaxed_in": "r²SCAN", "starting_structure": "a measured one from the Crystallography Open Database"}, "ground_state": {"method": "r²SCAN", "program": "dft", "energy_above_hull_meV_per_atom": 0, "magnetic_order": "none"}, "notes_on_the_results": {"notes": ["Relaxing moves the nearest atoms: 4 Ru by 0.05 Å outwards; 2 Al by between 0.06 Å inwards and 0.09 Å outwards.", "A learned potential (PET-OMat) gave DFT its first guess, and found no other low minimum by pushing the atoms around this vacancy."]}, "run_times": {"this_property": ["The learned potential PET-OMat, relaxations of a supercell with a vacancy (47 atoms, 1 defect position): 31 s on 16 vCPUs (AMD EPYC).", "r²SCAN relaxation in a fixed cell, 2 runs (3×3×3 k-mesh): 19 s (47 atoms, 4 steps) and 26 s (48 atoms, 5 steps) on 16 vCPUs (Intel Xeon).", "r²SCAN single point, 3 runs (47 atoms): from 23 s (3×3×3 k-mesh, spin-polarised) to 42 s (192 k-points) on 16 vCPUs (AMD EPYC), summing to 95 s.", "r²SCAN single point, 3 runs: from 8 s (6 atoms, 216 k-points) to 58 s (47 atoms, 3×3×3 k-mesh) on 4 vCPUs (Intel Xeon), summing to 85 s.", "Together these used 51 vCPU-minutes.", "Its runs, timed or not, include those on the perfect crystal, but not any shared ones behind its element's energy."]}}